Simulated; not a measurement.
{"formula": "Mn22FeC6", "space_group": "Fm-3m", "property": "orbital make-up of the electronic states", "method": {"name": "r²SCAN, with Löwdin's projections of the states", "program": "our DFT code", "known_error": "In our tests on 61 crystals, our DFT code and VASP agreed within 0.05 eV on a centre and 1 point on a share nine times in ten, but another choice of orbitals often changes a share by 10 to 60% of itself, and typically moves a centre by 0.1 eV, or by 0.3 for an early metal's d and 0.7 for a metal's p."}, "notes": ["Our DFT code projects the states on free atoms' orbitals, made orthogonal by Löwdin's method, and our own script averages over energy, so counts and shares are approximate.", "A shell's centre is the mean energy of the middle 80% of its filled states, over all its element's atoms, and its marks are the means around their 10% and 90% points. Its count includes its share of the bonds, so a formally empty shell has one too.", "Energies are from the Fermi level, and states are counted down to −12 eV, or −17 for C 2p. A shell may have gaps between its marks, so its centre is a mean and needn't be a level. Weight in a distant band can pull a mark far out, and the centre too.", "Densities of states are of both spins, and are converged to about 5%, except beside narrow peaks and in dips. Those at the Fermi level are averaged over about 0.1 eV, so beside a steep edge they take in its tail.", "The rest of the states lies in shells that aren't named, such as most elements' outer s, or in no orbital, as between the atoms. Most metals' empty p shells aren't projected on, so their neighbours' counts and shares take in part of that weight.", "The remaining notes are on the crystal's structure and ground state.", "r²SCAN puts the magnetic metals Cr, Fe and Co too low in energy beside many of their compounds, so one that has been made can seem unstable, most of all where that element is among its competing phases.", "r²SCAN can give a metal moments that are too large, or that the real one lacks, and can choose the wrong order.", "r²SCAN's large moments on Mn made several metals' volumes over 5% too large in our tests."], "caution": "The crystal's structure or ground state is in some doubt; see the notes after the results.", "structure": {"cell": {"a": 10.712}, "sites": [["Mn", "8c", 0.25, 0.25, 0.25], ["Mn", "32f", 0.3832, 0.3832, 0.3832], ["Mn", "48h", 0, 0.169, 0.169], ["Fe", "4a", 0, 0, 0], ["C", "24e", 0.2817, 0, 0]], "relaxed_in": "r²SCAN", "starting_structure": "a calculated one from the Alexandria database"}, "values": {"filled_shells": {"Mn 3d": {"electrons_per_atom": 5.7, "centre_eV": -2.87, "lower_mark_eV": -5.1, "upper_mark_eV": -0.8}, "Fe 3d": {"electrons_per_atom": 6.8, "centre_eV": -2.62, "lower_mark_eV": -4.6, "upper_mark_eV": -0.6}, "C 2p": {"electrons_per_atom": 3.6, "centre_eV": -5.25, "lower_mark_eV": -7.1, "upper_mark_eV": -2.3}}, "states_at_the_fermi_level_per_eV_per_atom": 0.58, "mean_states_per_eV_per_atom_in_ranges_from_the_fermi_level": {"−1.5 to 0 eV": 0.72, "−0.3 to 0 eV": 0.66, "0 to 0.3 eV": 0.57, "0 to 1.5 eV": 0.89}, "shares_at_the_fermi_level_percent": {"Mn 3d": 81, "Fe 3d": 5, "C 2p": 4, "the rest": 11}, "states_at_the_fermi_level_per_eV_per_atom_of_its_element": {"Mn 3d": 0.62, "Fe 3d": 0.77, "C 2p": 0.1}}, "ground_state": {"method": "r²SCAN", "program": "our DFT code", "energy_above_hull_meV_per_atom": 93, "magnetic_order": "ferrimagnetic", "kind_of_order_is_decided_in_this_method": false}, "notes_on_the_results": {"notes": ["Within 1.5 eV of the Fermi level the density of states, per eV and atom and averaged over about 0.1 eV, is highest (1.21) at +1.35 eV. Within 1.5 eV of the Fermi level it is lowest (0.56) at +0.05 eV.", "The remaining notes are on the crystal's structure and ground state.", "The magnetic order is undecided, since the lowest states are too close to rank with confidence.", "A non-collinear magnetic order, of which none was calculated, is likely to be lower.", "In its magnetic order, a distortion strains the crystal by up to 0.9% and shifts atoms by up to 0.10 Å, which is averaged out in the structure that is given."]}, "run_times": {"this_property": ["Our DFT code, r²SCAN single point with density of states (29 atoms, 6×6×6 k-mesh, 11×11×11 k-mesh for the density of states, spin-polarised): 62 min on 16 vCPUs (Intel Xeon)."]}}